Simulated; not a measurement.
{"formula": "La4Mg3Co2", "space_group": "P2/m", "property": "relaxed structure and formation energy", "method": {"name": "r²SCAN", "program": "dft", "known_error": "On magnetic metals in our tests, it missed measured formation enthalpies by 0.08 eV per atom and volumes by 2% on average. Its competing phases and elements may have used one too. Put on one zero, their energies agreed within 0.13 meV per atom in nine of ten, but about one magnetic run in fifty ended in another state."}, "notes": ["A learned potential took the relaxation's first steps, and DFT finished it. No distortion of lower symmetry was looked for, except any that an order of spins or orbitals brings, so the crystal may be unstable against one.", "The hull is built from a list of measured and predicted phases of these elements, in the same method. Most of those were relaxed by a learned potential and then loosely by DFT, which in a few left the potential's cell as it was.", "In our tests the cohesive energies of 22 transition metals missed by 0.4 eV per atom on average, and a compound carries its elements' errors in proportion.", "The states at the Fermi level are averaged over about 0.1 eV.", "A label such as La1 counts that element's sites, in the structure's order.", "The formation energy is relative to double hcp La, hcp Mg and ferromagnetic fcc Co (lower in r²SCAN than its usual form).", "Our list of phases has no other structure of this formula, so none was compared.", "r²SCAN puts the magnetic metals Cr, Fe and Co too low in energy beside many of their compounds, so one that has been made can seem unstable, most of all where that element is among its competing phases. In our tests, the formation energies of CoSb, Co₂P, Zr₂Co, HfCo₂, FeGe, FeSi and Cr₃Si lay about 0.1 to 0.2 eV per atom above measured ones, but those of Pt's alloys with Cr or Fe (CrPt₃, FePt, FePt₃ and Fe₃Pt) lay about as far below.", "r²SCAN can give a metal moments that are too large, or that the real one lacks, and can choose the wrong order."], "caution": "Some of these results are doubtful; see the notes after them.", "structure": {"cell": {"a": 7.987, "b": 3.795, "c": 8.663, "beta": 110.04}, "sites": [["La", "2m", 0.0961, 0, 0.7192], ["La", "2m", 0.3952, 0, 0.1815], ["Mg", "1b", 0, 0.5, 0], ["Mg", "2n", 0.2998, 0.5, 0.4979], ["Co", "2n", 0.3527, 0.5, 0.902]], "relaxed_in": "r²SCAN", "before_relaxation": {"source": "a calculated one, made by putting other elements into a structure from the Materials Project or the Crystallography Open Database and relaxing it with the learned potential PET-OMat", "space_group": "P2/m", "cell": {"a": 7.925, "b": 3.83, "c": 8.681, "beta": 112.16}, "sites": [["La", "2m", 0.111, 0, 0.7311], ["La", "2m", 0.3977, 0, 0.1775], ["Mg", "1b", 0, 0.5, 0], ["Mg", "2n", 0.2886, 0.5, 0.4806], ["Co", "2n", 0.3327, 0.5, 0.9348]]}}, "values": {"formation_energy_eV_per_atom": -0.054, "energy_above_hull_meV_per_atom": 55, "cohesive_energy_eV_per_atom": 3.42, "band_gap_eV": 0.0, "states_at_fermi_level_per_eV_per_atom": 0.82, "unenhanced_sommerfeld_coefficient_mJ_per_K2_per_mol_of_atoms": 1.93, "density_g_per_cm3": 5.02, "volume_Å3_per_atom": 27.41, "magnetic_order": "antiferromagnetic", "kind_of_order_is_decided_in_this_method": false, "net_moment_μB_per_formula_unit": 0.0, "dimensions_of_bonding": 3, "is_polar": false, "nearest_neighbours_Å": {"Co–Co": 2.38, "La–Co": 2.84, "Mg–Mg": 3.19, "Mg–Co": 3.21}, "neighbours": {"La1": "2 Co at 2.84 Å (84° apart), 6 Mg (2 at 3.37, 2 at 3.47 and 2 at 3.61 Å) and 5 La at 3.58 to 3.90 Å", "La2": "4 Co (2 at 3.00 and 2 at 3.03 Å), 6 Mg (4 at 3.55 and 2 at 3.62 Å) and 4 La (2 at 3.79, 1 at 3.85 and 1 at 3.90 Å)", "Mg1": "2 Co at 3.21 Å and 8 La (4 at 3.37 and 4 at 3.55 Å)", "Mg2": "1 Mg at 3.19 Å, 1 Co at 3.38 Å and 8 La at 3.47 to 3.62 Å", "Co": "1 Co at 2.38 Å, 6 La (2 at 2.84, 2 at 3.00 and 2 at 3.03 Å) and 2 Mg at 3.21 and 3.38 Å"}, "lowest_mixture_of_other_formulas": [{"formula": "LaCo", "space_group": "P6_3/mmc", "share_of_atoms": 0.444, "formation_energy_eV_per_atom": -0.07, "structure_is_from": "our own calculations"}, {"formula": "LaMg2", "space_group": "Fd-3m", "share_of_atoms": 0.333, "formation_energy_eV_per_atom": -0.15, "structure_is_from": "the Materials Project"}, {"formula": "LaMg", "space_group": "Pm-3m", "share_of_atoms": 0.222, "formation_energy_eV_per_atom": -0.125, "structure_is_from": "the Materials Project"}], "energy_above_that_mixture_meV_per_atom": 55}, "notes_on_the_results": {"notes": ["The magnetic order is undecided, since the lowest states are too close to rank with confidence."]}, "run_times": {"relaxation_and_ground_state": ["The learned potential PET-OMat, first guess at the structure, which DFT may not use (9 atoms): 7 s on 4 vCPUs (AMD EPYC).", "r²SCAN single point, 4 runs (9 atoms): from 19 s (180 k-points, light settings) to 3.1 min (384 k-points, spin-polarised) on 4 vCPUs, summing to 5.2 min.", "r²SCAN single point, 22 runs (spin-polarised): from 10 s (18 atoms, 90 k-points, light settings) to 48 s (18 atoms, 192 k-points) on 16 vCPUs (AMD EPYC), summing to 7.8 min.", "r²SCAN relaxation (9 atoms, 168 k-points, spin-polarised, 12 steps): 2.2 min on 4 vCPUs (Intel Xeon 6975P-C).", "r²SCAN single point with band energies (18 atoms, 192 k-points, bands at 157 k-points, spin-polarised): 2.0 min on 16 vCPUs (AMD EPYC).", "Together these used 3.1 vCPU-hours."]}}